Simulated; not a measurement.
{"formula": "SrPdZn", "space_group": "P-6m2", "property": "orbital make-up of the electronic states", "method": {"name": "r²SCAN, with Löwdin's projections of the states", "program": "our DFT code", "known_error": "In our tests on 61 crystals, our DFT code and VASP agreed within 0.05 eV on a centre and 1 point on a share nine times in ten, but another choice of orbitals often changes a share by 10 to 60% of itself, and typically moves a centre by 0.1 eV, or by 0.3 for an early metal's d and 0.7 for a metal's p."}, "notes": ["Our DFT code projects the states on free atoms' orbitals, made orthogonal by Löwdin's method, and our own script averages over energy, so counts and shares are approximate.", "A shell's centre is the mean energy of the middle 80% of its filled states, over all its element's atoms, and its marks are the means around their 10% and 90% points. Its count includes its share of the bonds, so a formally empty shell has one too.", "In our tests against measurement (in arXiv:1505.05245 and arXiv:2007.11150), r²SCAN put the d states of Zn and Cd 1.6 to 3.2 eV too high.", "Energies are from the Fermi level, and states are counted down to −12 eV, or −17 for Zn 3d. A shell may have gaps between its marks, so its centre is a mean and needn't be a level. Weight in a distant band can pull a mark far out, and the centre too.", "Densities of states are of both spins, and are converged to about 5%, except beside narrow peaks and in dips. Those at the Fermi level are averaged over about 0.1 eV, so beside a steep edge they take in its tail.", "The empty d shell of Sr is projected on for the shares, and not for the counts.", "The d shell of Sr is wide enough to take in part of the neighbours' states, so its weight at the Fermi level can be too high."], "caution": "Some of these results are doubtful; see the notes after them.", "structure": {"cell": {"a": 4.378, "c": 4.338}, "sites": [["Sr", "1a", 0, 0, 0], ["Pd", "1d", "1/3", "2/3", 0.5], ["Zn", "1f", "2/3", "1/3", 0.5]], "relaxed_in": "r²SCAN", "starting_structure": "a calculated one from the Alexandria database"}, "values": {"filled_shells": {"Pd 4d": {"electrons_per_atom": 9.7, "centre_eV": -2.95, "lower_mark_eV": -3.8, "upper_mark_eV": -2.3}, "Zn 3d": {"electrons_per_atom": 10.0, "centre_eV": -7.45, "lower_mark_eV": -7.5, "upper_mark_eV": -7.4}}, "states_at_the_fermi_level_per_eV_per_atom": 0.39, "mean_states_per_eV_per_atom_in_ranges_from_the_fermi_level": {"−1.5 to 0 eV": 0.31, "−0.3 to 0 eV": 0.33, "0 to 0.3 eV": 0.5, "0 to 1.5 eV": 0.62}, "shares_at_the_fermi_level_percent": {"Sr 4d": 36, "Pd 4d": 10, "Zn 3d": 1, "the rest": 54}, "states_at_the_fermi_level_per_eV_per_atom_of_its_element": {"Sr 4d": 0.41, "Pd 4d": 0.12, "Zn 3d": 0.006}}, "ground_state": {"method": "r²SCAN", "program": "our DFT code", "energy_above_hull_meV_per_atom": 7, "magnetic_order": "none"}, "notes_on_the_results": {"notes": ["Within 1.5 eV of the Fermi level the density of states, per eV and atom and averaged over about 0.1 eV, is highest (0.74) at the upper end of that range. Within 1.5 eV of the Fermi level it is lowest (0.26) at −0.35 eV.", "The rest of the states lies in shells that aren't named, such as most elements' outer s, or in no orbital, as between the atoms. At the Fermi level it is so large that the named shells are a poor description. Most metals' empty p shells aren't projected on, so their neighbours' counts and shares take in part of that weight.", "The remaining notes are on the crystal's structure and ground state.", "The crystal lies 7 meV per atom above another structure of this formula, one from Alexandria in space group P6_3/mmc."]}, "run_times": {"this_property": ["Our DFT code, r²SCAN single point with density of states, 2 runs (3 atoms, 648 k-points, 4,335-point k-mesh for the density of states): 14 to 19 s each on 4 vCPUs (AMD EPYC).", "Of these, the runs added for the analysis of the shells (methods run: r²SCAN) used 76 vCPU-seconds.", "Of these, the runs added for the analysis of the Fermi level (methods run: r²SCAN) used 56 vCPU-seconds.", "A calculation may also rest on runs that weren't added for it."]}}